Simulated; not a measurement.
{"formula": "Zr5TaRu4", "space_group": "P4/mmm", "property": "relaxed structure and formation energy", "method": {"name": "r²SCAN", "program": "dft", "known_error": "On alloys and other crystals with few anions or none in our tests, it missed measured formation enthalpies by 0.05 eV per atom and volumes by 1.5% on average. Its competing phases and elements may have used any of our builds. Put on one zero, their energies agreed within 0.13 meV per atom in nine of ten, but about one magnetic run in fifty ended in another state."}, "notes": ["A learned potential took the relaxation's first steps, and DFT finished it. No distortion of lower symmetry was looked for, except any that an order of spins or orbitals brings, so the crystal may be unstable against one.", "The values with spin–orbit coupling rest on a further run, with no atom moved. All the others leave it out.", "The hull is built from a list of measured and predicted phases of these elements, in the same method. Most of those were relaxed by a learned potential and then loosely by DFT, which in a few left the potential's cell as it was.", "In our tests the cohesive energies of 22 transition metals missed by 0.4 eV per atom on average, and a compound carries its elements' errors in proportion.", "The states at the Fermi level are averaged over about 0.1 eV.", "A label such as Zr1 counts that element's sites, in the structure's order.", "The formation energy is relative to ω-Zr (lower in r²SCAN than its usual form), bcc Ta and hcp Ru.", "Our list of phases has no other structure of this formula, so none was compared."], "structure": {"cell": {"a": 3.259, "c": 16.88}, "sites": [["Zr", "1a", 0, 0, 0], ["Zr", "2g", 0, 0, 0.194], ["Zr", "2g", 0, 0, 0.387], ["Ta", "1d", 0.5, 0.5, 0.5], ["Ru", "2h", 0.5, 0.5, 0.0966], ["Ru", "2h", 0.5, 0.5, 0.289]], "relaxed_in": "r²SCAN", "before_relaxation": {"source": "a calculated one from the Alexandria database", "space_group": "P4/mmm", "cell": {"a": 3.275, "c": 16.952}, "sites": [["Zr", "1a", 0, 0, 0], ["Zr", "2g", 0, 0, 0.1946], ["Zr", "2g", 0, 0, 0.3879], ["Ta", "1d", 0.5, 0.5, 0.5], ["Ru", "2h", 0.5, 0.5, 0.0969], ["Ru", "2h", 0.5, 0.5, 0.2898]]}}, "values": {"formation_energy_eV_per_atom": -0.543, "energy_above_hull_meV_per_atom": 39, "cohesive_energy_eV_per_atom": 6.7, "band_gap_eV": 0.0, "states_at_fermi_level_per_eV_per_atom": 0.43, "unenhanced_sommerfeld_coefficient_mJ_per_K2_per_mol_of_atoms": 1.0, "density_g_per_cm3": 9.64, "volume_Å3_per_atom": 17.93, "magnetic_order": "none", "formation_energy_with_spin_orbit_eV_per_atom": -0.545, "band_gap_with_spin_orbit_eV": 0.0, "states_at_fermi_level_with_spin_orbit_per_eV_per_atom": 0.43, "dimensions_of_bonding": 3, "is_polar": false, "nearest_neighbours_Å": {"Zr–Ru": 2.81, "Zr–Ta": 2.99}, "neighbours": {"Zr1": "8 Ru at 2.82 Å and 6 Zr (4 at 3.26 and 2 at 3.27 Å)", "Zr2": "8 Ru (4 at 2.81 and 4 at 2.83 Å) and 6 Zr (5 at 3.26 and 1 at 3.27 Å)", "Zr3": "4 Ru at 2.84 Å, 4 Ta at 2.99 Å and 5 Zr at 3.26 Å", "Ta": "8 Zr at 2.99 Å and 4 Ta at 3.26 Å", "Ru1": "8 Zr (4 at 2.82 and 4 at 2.83 Å) and 6 Ru (1 at 3.25 and 5 at 3.26 Å)", "Ru2": "8 Zr (4 at 2.81 and 4 at 2.84 Å) and 5 Ru (1 at 3.25 and 4 at 3.26 Å)"}, "shortest_distances_of_other_pairs_Å": {"Ta–Ru": 3.56}, "lowest_mixture_of_other_formulas": [{"formula": "ZrRu", "space_group": "Pm-3m", "share_of_atoms": 0.733, "formation_energy_eV_per_atom": -0.72, "structure_is_from": "the Materials Project"}, {"formula": "Zr2Ta3Ru", "space_group": "P6_3/mmc", "share_of_atoms": 0.2, "formation_energy_eV_per_atom": -0.27, "structure_is_by_analogy": true}, {"formula": "Zr", "share_of_atoms": 0.067}], "energy_above_that_mixture_meV_per_atom": 39}, "notes_on_the_results": {"notes": ["No lower state came from starting with parallel or opposed spins."]}, "run_times": {"relaxation_and_ground_state": ["The learned potential PET-MAD, first guess at the structure, which DFT may not use (10 atoms): 10 s on 4 vCPUs (Intel Xeon).", "r²SCAN single point, 6 runs (10 atoms): from 10 s (256 k-points, light settings) to 25 s (256 k-points, spin-polarised, light settings) on 4 vCPUs (AMD EPYC), summing to 1.8 min.", "r²SCAN single point, 4 runs (20 atoms, 128 k-points, spin-polarised, light settings): 15 to 19 s each on 16 vCPUs (AMD EPYC), summing to 67 s.", "r²SCAN relaxation (10 atoms, 256 k-points, 4 steps): 7 s on 16 vCPUs (AMD EPYC).", "r²SCAN single point with band energies (10 atoms, 288 k-points, bands at 141 k-points): 10 s on 16 vCPUs (AMD EPYC).", "r²SCAN single point with density of states (10 atoms, 98 k-points, 784-point k-mesh for the density of states): 19 s on 4 vCPUs (AMD EPYC).", "r²SCAN+SOC single point with density of states (10 atoms, 98 k-points, 784-point k-mesh for the density of states): 19 s on 16 vCPUs (AMD EPYC).", "Together these used 37 vCPU-minutes."]}}